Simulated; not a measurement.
{"formula": "C10H12N2", "space_group": "Cc", "property": "effective masses", "method": {"name": "r²SCAN+rVV10 without spin–orbit coupling or phonons, as the bare bands' conductivity masses, averaged over each edge's carriers at 300 K", "program": "The DFT code and BoltzTraP2 26.3.1"}, "notes": ["A carrier's mass is the harmonic mean over directions.", "The distance to the next band is the least at one k-point, among the states within 0.1 eV of the edge.", "Values are capped at 50 mₑ. A heavier mass is only rough, and the interpolation's noise can make it far too light.", "Coordinates of k are in the reciprocal axes of the conventional cell.", "The remaining notes are on the crystal's structure and ground state.", "In a crystal of molecules, the gap in r²SCAN+rVV10 was typically 35 to 45% narrower than by G₀W₀ in our tests."], "structure": {"cell": {"a": 4.977, "b": 16.367, "c": 10.023, "beta": 95.24}, "sites": [["C", "4a", 0, 0.0133, 0], ["C", "4a", 0.0316, 0.3286, 0.624], ["C", "4a", 0.0538, 0.3102, 0.388], ["C", "4a", 0.2092, 0.394, 0.6234], ["C", "4a", 0.2324, 0.3751, 0.3866], ["C", "4a", 0.2499, 0.2821, 0.0078], ["C", "4a", 0.2807, 0.0786, 0.4266], ["C", "4a", 0.2981, 0.0846, 0.5809], ["C", "4a", 0.3108, 0.4182, 0.504], ["C", "4a", 0.4493, 0.2139, 0.0066], ["H", "4a", 0.0722, 0.0104, 0.7095], ["H", "4a", 0.0439, 0.2579, 0.0006], ["H", "4a", 0.2025, 0.1351, 0.3786], ["H", "4a", 0.2649, 0.3235, 0.9235], ["H", "4a", 0.266, 0.1466, 0.6167], ["H", "4a", 0.2697, 0.4262, 0.7161], ["H", "4a", 0.2799, 0.3178, 0.0999], ["H", "4a", 0.3152, 0.3932, 0.2947], ["H", "4a", 0.4771, 0.0666, 0.3897], ["H", "4a", 0.4924, 0.0628, 0.6277], ["H", "4a", 0.4538, 0.1899, 0.2171], ["H", "4a", 0.4935, 0.2228, 0.796], ["N", "4a", 0.0808, 0.0301, 0.6121], ["N", "4a", 0.0962, 0.0108, 0.3903]], "relaxed_in": "r²SCAN+rVV10", "starting_structure": "a measured one from the Crystallography Open Database"}, "values": {"electron_mass_mₑ": 5.5, "electron_masses_by_direction_mₑ": {"at 2° from a": 2.5, "along b": 8.5, "at 2° from the normal to the ab plane": "over 50"}, "electron_density_of_states_mass_mₑ": 11, "effective_density_of_conduction_states_at_300_K_per_cm3": 8.8e+20, "conduction_bottom_at": "near k = (0.43, 0, −0.34)", "distance_to_the_next_conduction_band_eV": 0.0, "hole_mass_mₑ": 4.7, "hole_masses_by_direction_mₑ": {"along a": 1.9, "along b": 9.5, "normal to the ab plane": "over 50"}, "hole_density_of_states_mass_mₑ": 8.6, "effective_density_of_valence_states_at_300_K_per_cm3": 6.4e+20, "valence_top_at": "zone-boundary point k = (0.5, 0.5, 0)", "distance_to_the_next_valence_band_eV": 0.0}, "ground_state": {"method": "r²SCAN+rVV10", "program": "dft", "energy_above_hull_meV_per_atom": 140, "magnetic_order": "none"}, "notes_on_the_results": {"notes": ["The conduction band comes within 0.02 eV of its bottom at the zone-boundary point k = (0.5, 0.5, −0.5) too.", "Electrons, whose edge lies at a point near k = (0.43, 0, −0.34): 2.45 mₑ at 2° from a, 8.46 along b and 61 at 2° from the normal to the ab plane, with a harmonic mean of 5.52. Their band comes within 0.02 eV of that edge at the zone-boundary point k = (0.5, 0.5, −0.5), where the gap counts as direct. Their density-of-states mass, with all bands and valleys, is 10.7 mₑ. At the edge's own wavevector, the next band lies 0.04 eV higher. Among the states within 0.1 eV of the edge, that vertical distance falls to zero.", "The valence band comes within 0.02 eV of its top at the zone-boundary point k = (0.5, 0.5, −0.5) too.", "Holes, whose edge lies at the zone-boundary point k = (0.5, 0.5, 0): 1.87 mₑ along a, 9.53 along b and 900 normal to the ab plane, with a harmonic mean of 4.67. Their band comes within 0.02 eV of that edge at the zone-boundary point k = (0.5, 0.5, −0.5), where the gap counts as direct. Their density-of-states mass, with all bands and valleys, is 8.63 mₑ. At the edge's own wavevector, the next band lies 0.06 eV lower. Among the states within 0.1 eV of the edge, that vertical distance falls to zero."], "on_the_method": {"known_error": "We have no test on crystals of molecules or on bands as narrow as its electrons' and holes', whose masses depend strongly on the functional, and whose real carriers often hop as small polarons."}}, "run_times": {"this_property": ["r²SCAN+rVV10 single point with band energies, 6 runs (48 atoms, 24 k-points): from 14 s (bands at 2 k-points) to 48 s (bands at 320 k-points) on 16 vCPUs, summing to 3.0 min.", "BoltzTraP2, band interpolation and Boltzmann transport (48 atoms, 5 bands, 553 irreducible k-points): 6 s on 4 vCPUs (Intel Xeon).", "Together these used 48 vCPU-minutes."]}}